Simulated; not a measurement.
{"formula": "Rb3Y3NpSe8", "space_group": "R-3m", "property": "Mössbauer parameters", "of": {"nucleus": "237Np"}, "method": {"name": "r²SCAN+rVV10", "program": "dft", "known_error": "In our tests its isomer shifts missed 6 measured ones by 6 mm/s on average, of a range of 92."}, "notes": ["The parameters are for atoms at rest. They are calculated with harder PAW data than usual. Velocities are for the γ ray of 59.54 keV. The coupling is eQVzz, for the ground level's tabulated quadrupole moment Q of +3886 mb (Stone, IAEA, INDC(NDS)-0833, 2021).", "The isomer shift is against NpAl₂, from the density at the nucleus by a straight line that is fitted to the measured shifts of 6 sites. So few sites, of which only one is in a metal, make the known error itself unsure. The one of Np(VI) was missed by 16 mm/s when it was left out of the fit. We haven't compared this nucleus's calculated couplings with measured ones.", "Spin–orbit coupling is left out, which can move the gradients at and beside Np. In our tests it moved some heavy elements' by next to nothing, and Bi's in Bi₂Se₃ by over half.", "The gradients are those of the magnetic state, whose order, uneven filling of the orbitals or slight distortion can give a site a gradient or an asymmetry that the structure's symmetry forbids.", "The remaining notes are on the crystal's structure and ground state.", "A partly filled 5f shell has several states in r²SCAN, and a calculation can end in one that is up to 0.1 eV per atom above the lowest, with another gap and another ranking of the magnetic orders.", "The ground state's moments on neptunium are the spins alone, without the orbital moments that spin–orbit coupling brings. The real moments on neptunium, and their order, may be quite different, or they may vanish.", "r²SCAN puts the filled 5f levels of neptunium too high and the empty ones too low, so the real gap may be much wider than r²SCAN's.", "With spin–orbit coupling a gap in r²SCAN+rVV10 is usually too narrow, so it needn't be nearer the real one than the gap without.", "r²SCAN+rVV10 can choose the wrong magnetic order, or give one to a crystal that really has none."], "caution": "The crystal's structure or ground state is in some doubt; see the notes after the results.", "values": {"sites": {"Np": {"isomer_shift_mm_per_s": -1, "quadrupole_coupling_mm_per_s": null}}}, "structure": {"cell": {"a": 8.327, "c": 24.018}, "sites": [["Rb", "9d", 0.5, 0, 0.5], ["Y", "9e", 0.5, 0, 0], ["Np", "3a", 0, 0, 0], ["Se", "6c", 0, 0, 0.2679], ["Se", "18h", 0.1651, 0.8349, 0.0648]], "relaxed_in": "r²SCAN+rVV10", "starting_structure": "a calculated one from the Alexandria database"}, "ground_state": {"method": "r²SCAN+rVV10", "program": "dft", "energy_above_hull_meV_per_atom": 9, "magnetic_order": "antiferromagnetic"}, "notes_on_the_results": {"notes": ["At Np the calculation gives a quadrupole coupling eQVzz of +20.54 mm/s, from Vzz = +10.5 along c and η = 0.01, with Vzz in 10²¹ V/m².", "No quadrupole coupling is given as a value, since the f shell may be partly filled, and this calculation can't be relied on for which of its orbitals are filled.", "No hyperfine field is given, since at Np it usually comes mostly from the 5f electrons' orbital moment, which needs spin–orbit coupling.", "The remaining notes are on the crystal's structure and ground state.", "The ground state's band edges weren't searched for again with spin–orbit coupling, so its gap with that may be too wide."]}, "run_times": {"this_property": ["r²SCAN+rVV10 single point with electric field gradients (30 atoms, 48 k-points, spin-polarised, 800 eV cutoff): 16 min on 32 vCPUs (Intel Xeon)."]}}